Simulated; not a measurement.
{"formula": "Ba2ZrSnO6", "space_group": "Fm-3m", "property": "electronic permittivity and Born charges", "method": {"name": "HSE06 perturbation theory, with the ions held, on the structure from r²SCAN", "program": "dft", "known_error": "In our tests of HSE06 on 19 crystals without moments, the electronic permittivity was typically 2% from the measured one, and at worst 35% too low."}, "notes": ["The indices and the reflectance, at normal incidence, hold well below the gap and above the vibrations, and the polarisability is by Clausius and Mossotti's relation.", "Tensors have x along a and y in the plane of a and b, and a Born tensor is that of the atom at its site's listed position, with a row for each direction of the field.", "The structure's stability wasn't tested in HSE06.", "The values leave out spin–orbit coupling.", "The remaining notes are on the crystal's structure and ground state.", "The gap in r²SCAN is typically 20 to 30% too narrow, by our tests."], "structure": {"cell": {"a": 8.332}, "sites": [["Ba", "8c", 0.25, 0.25, 0.25], ["Zr", "4a", 0, 0, 0], ["Sn", "4b", 0.5, 0.5, 0.5], ["O", "24e", 0.2514, 0, 0]], "relaxed_in": "r²SCAN", "starting_structure": "a calculated one from the Materials Project"}, "values": {"electronic_permittivity": 4.09, "refractive_index": 2.02, "principal_refractive_indices": [2.022, 2.022, 2.022], "birefringence": 0.0, "reflectance_below_the_gap": 0.114, "electronic_polarisability_Å3_per_formula_unit": 17.5, "electronic_permittivity_tensor": [[4.09, 0, 0], [0, 4.09, 0], [0, 0, 4.09]], "born_charges_e": [{"site": "Ba", "mean": 2.74}, {"site": "Zr", "mean": 5.53}, {"site": "Sn", "mean": 4.74}, {"site": "O", "mean": -2.62, "tensor": [[-3.86, 0, 0], [0, -2.01, 0], [0, 0, -2.01]]}]}, "ground_state": {"method": "r²SCAN", "program": "dft", "energy_above_hull_meV_per_atom": 0, "magnetic_order": "none"}, "run_times": {"this_property": ["HSE06 single point (10 atoms, 16 k-points): 6 s on 16 vCPUs (AMD EPYC).", "HSE06 DFPT permittivity and Born charges with their ground state (10 atoms, 16 k-points, further k-points of its own for the field's response): 19 s on 16 vCPUs (AMD EPYC).", "Together these used 6.7 vCPU-minutes."]}}